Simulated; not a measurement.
{"formula": "Rh2Si", "space_group": "Pnma", "property": "relaxed structure and ground state", "method": {"name": "PBE0", "program": "dft", "in_general": "The crystal is relaxed with density functional theory in a plane-wave PAW code, using PBE0, a hybrid functional with a quarter of exact exchange, with spin. DFT starts from a learned potential's guess (PET-MAD or PET-OMat) where that lies near the starting structure, and from the starting structure too where the guess goes far. A few collinear magnetic orders are tried wherever a moment survives, and the relaxation keeps the starting symmetry unless such an order lowers it. All this is at 0 K, for perfectly ordered crystals, without zero-point energy, spin–orbit coupling, a Hubbard U or long-range dispersion forces. Here r²SCAN relaxes each crystal first and searches its magnetic orders. PBE0 then relaxes it again on a coarser k-mesh, and its energy is corrected to the usual mesh by the change that r²SCAN shows between the two. In HSE06, where we tested it, that leaves an error of about 2 meV per atom in an insulator, and up to 20 in a metal. Where both functionals give a crystal no moments and a gap of over 0.15 eV, and r²SCAN shows that the coarser mesh displaces its structure, that is corrected in the same way."}, "notes": ["PBE0 began from r²SCAN's result, and ran on a coarser k-mesh. Its energy is corrected to the usual mesh by the change that r²SCAN shows between the two, which in a metal leaves it uncertain by 5 to 20 meV per atom."], "values": {"volume_Å3_per_atom": 12.94, "density_g_per_cm3": 10.0, "formation_energy_eV_per_atom": -0.959, "band_gap_eV": 0.0, "magnetic_order": "ferromagnetic", "net_spin_moment_μB_per_formula_unit": 0.35, "largest_atomic_spin_moment_μB": 0.26}, "structure": {"cell": {"a": 5.403, "b": 3.921, "c": 7.33}, "sites": [["Rh", "4c", 0.0262, 0.25, 0.1981], ["Rh", "4c", 0.1614, 0.25, 0.5704], ["Si", "4c", 0.2226, 0.25, 0.8947]], "relaxed_in": "PBE0", "starting_structure": "a calculated one from the Materials Project", "before_relaxation": {"space_group": "Pnma", "cell": {"a": 5.457, "b": 3.926, "c": 7.376}, "sites": [["Rh", "4c", 0.027, 0.25, 0.1964], ["Rh", "4c", 0.159, 0.25, 0.5699], ["Si", "4c", 0.2232, 0.25, 0.8937]]}}, "notes_on_the_results": {"notes": ["Relaxed Rh₂Si: space group Pnma, 12 atoms in the primitive cell, 12.94 Å³ per atom, 10.00 g/cm³", "Neighbours: Rh1 has 5 Si (1 at 2.46, 2 at 2.47 and 2 at 2.79 Å) and 8 Rh at 2.75 to 2.82 Å. Rh2 has 5 Si (4 at 2.38 to 2.43 and 1 at 3.04 Å) and 8 Rh at 2.75 to 2.82 Å. Si has 10 Rh (7 at 2.38 to 2.47 and 3 at 2.79 to 3.04 Å). The shortest Si–Si distance is 3.44 Å.", "Formation energy: −0.959 eV per atom, from fcc Rh (space group Fm-3m) and Si (space group Fd-3m).", "Magnetism: ferromagnetic, with a net moment of 0.35 μB per formula unit (μ₀M = 0.104 T). The moments within atomic spheres, whose radii are about 0.4 of each atom's shortest bond and so grow with it, are Rh1 0.26, Rh2 0.16 μB. r²SCAN gives smaller moments or none. These came from a start with parallel high spins in PBE0, which ended 4 meV per atom below its run from r²SCAN's state, before any atom moved. Opposed spins of that size weren't tried, so they may lie lower.", "r²SCAN had relaxed the crystal to 13.13 Å³ per atom.", "Band gap (PBE0): none, so it is a metal."]}, "run_times": {"this_calculation": ["r²SCAN single point, 14 runs (12 atoms): from 7 s (108 k-points) to 20 s (540 k-points) on 4 vCPUs (AMD EPYC), summing to 3.2 min.", "r²SCAN single point, 3 runs (12 atoms, spin-polarised): from 6 s (210 k-points, light settings) to 11 s (560 k-points) on 16 vCPUs (AMD EPYC), summing to 28 s.", "r²SCAN relaxation (12 atoms, 240 k-points, 7 steps): 7 s on 16 vCPUs (AMD EPYC).", "PBE0 single point, 3 runs (12 atoms, 108 k-points): from 3.2 min to 5.4 min (spin-polarised) on 16 vCPUs, summing to 12 min.", "PBE0 relaxation, 2 runs (12 atoms, 108 k-points, 6 steps): 5.7 min and 25 min (spin-polarised) on 16 vCPUs.", "Together these used 12 vCPU-hours."]}}